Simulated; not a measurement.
{"formula": "Ca2(Se2O5)(SeO3)", "space_group": "P-1", "property": "electric field gradients and quadrupole couplings", "method": {"name": "r²SCAN", "program": "dft", "known_error": "In our tests on 74 crystals, 83 quadrupole couplings of various elements lay typically 10% from the measured ones, and within 25% four times in five, though small ones can be far off."}, "notes": ["The gradients are for atoms at rest. Vzz is the tensor's principal value of largest size. A coupling is the size of eQVzz/h, for the isotope's tabulated quadrupole moment Q (Stone, IAEA, INDC(NDS)-0833, 2021). A site's number counts its element's sites in the structure's order.", "The remaining notes are on the crystal's structure and ground state.", "The gap in r²SCAN is typically 20 to 30% too narrow, by our tests."], "values": {"sites": {"Ca1": {"Vzz_1e21_V_per_m2": -1.48, "asymmetry": 0.54, "isotope": "43Ca", "quadrupole_coupling_size_MHz": 1.46, "highest_NQR_line_MHz": 0.304}, "Ca2": {"Vzz_1e21_V_per_m2": 1.32, "asymmetry": 0.4, "isotope": "43Ca", "quadrupole_coupling_size_MHz": 1.3, "highest_NQR_line_MHz": 0.275}, "Se1": {"Vzz_1e21_V_per_m2": -38.6, "asymmetry": 0.44}, "Se2": {"Vzz_1e21_V_per_m2": -37.1, "asymmetry": 0.6}, "Se3": {"Vzz_1e21_V_per_m2": -36.0, "asymmetry": 0.08}, "O1": {"Vzz_1e21_V_per_m2": 15.1, "asymmetry": 0.67, "Vzz_axis": "at 24° to its shortest bond (to Se)", "isotope": "17O", "quadrupole_coupling_size_MHz": 9.35, "highest_NQR_line_MHz": 2.61}, "O2": {"Vzz_1e21_V_per_m2": 14.6, "asymmetry": 0.18, "Vzz_axis": "towards a neighbouring Se", "isotope": "17O", "quadrupole_coupling_size_MHz": 9.05, "highest_NQR_line_MHz": 2.7}, "O3": {"Vzz_1e21_V_per_m2": 13.5, "asymmetry": 0.14, "Vzz_axis": "towards a neighbouring Se", "isotope": "17O", "quadrupole_coupling_size_MHz": 8.37, "highest_NQR_line_MHz": 2.5}, "O4": {"Vzz_1e21_V_per_m2": 13.6, "asymmetry": 0.11, "Vzz_axis": "towards a neighbouring Se", "isotope": "17O", "quadrupole_coupling_size_MHz": 8.42, "highest_NQR_line_MHz": 2.52}, "O5": {"Vzz_1e21_V_per_m2": 13.3, "asymmetry": 0.37, "Vzz_axis": "towards a neighbouring Se", "isotope": "17O", "quadrupole_coupling_size_MHz": 8.25, "highest_NQR_line_MHz": 2.41}, "O6": {"Vzz_1e21_V_per_m2": 14.2, "asymmetry": 0.13, "Vzz_axis": "towards a neighbouring Se", "isotope": "17O", "quadrupole_coupling_size_MHz": 8.79, "highest_NQR_line_MHz": 2.63}, "O7": {"Vzz_1e21_V_per_m2": 13.7, "asymmetry": 0.21, "Vzz_axis": "towards a neighbouring Se", "isotope": "17O", "quadrupole_coupling_size_MHz": 8.51, "highest_NQR_line_MHz": 2.53}, "O8": {"Vzz_1e21_V_per_m2": 13.6, "asymmetry": 0.09, "Vzz_axis": "towards a neighbouring Se", "isotope": "17O", "quadrupole_coupling_size_MHz": 8.39, "highest_NQR_line_MHz": 2.51}}}, "structure": {"cell": {"a": 5.52, "b": 8.255, "c": 8.726, "alpha": 92.82, "beta": 95.91, "gamma": 97.34}, "sites": [["Ca", "2i", 0.2079, 0.3392, 0.038], ["Ca", "2i", 0.258, 0.5441, 0.6525], ["Se", "2i", 0.2249, 0.1774, 0.4205], ["Se", "2i", 0.2736, 0.9435, 0.8179], ["Se", "2i", 0.3243, 0.6899, 0.2398], ["O", "2i", 0.005, 0.0223, 0.311], ["O", "2i", 0.0482, 0.3147, 0.4781], ["O", "2i", 0.0484, 0.5733, 0.1789], ["O", "2i", 0.1818, 0.7547, 0.8703], ["O", "2i", 0.2488, 0.0731, 0.963], ["O", "2i", 0.3673, 0.2669, 0.2797], ["O", "2i", 0.4114, 0.6266, 0.4159], ["O", "2i", 0.4903, 0.4178, 0.86]], "relaxed_in": "r²SCAN", "starting_structure": "a calculated one from the Materials Project"}, "ground_state": {"method": "r²SCAN", "program": "dft", "energy_above_hull_meV_per_atom": 0, "magnetic_order": "none"}, "notes_on_the_results": {"notes": ["By Löwdin's projections, O1's p orbital along the axis of Vzz holds 1.35 electrons, and the two across it 1.78 each on average; O2's p orbital along the axis of Vzz holds 1.39 electrons, and the two across it 1.79 each on average; O6's p orbital along the axis of Vzz holds 1.40 electrons, and the two across it 1.79 each on average. These counts move charge from anions to cations, so they compare only between sites with like neighbours, and to about 0.03 electron. They can explain a change of tens of percent in a gradient, but no smaller one."]}, "run_times": {"this_property": ["r²SCAN single point with electric field gradients (26 atoms, 112 k-points): 15 s on 16 vCPUs (AMD EPYC).", "r²SCAN single point (26 atoms, 112 k-points): 23 s on 16 vCPUs (AMD EPYC).", "Together these used 10 vCPU-minutes."]}}